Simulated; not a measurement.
{"subject": "Diffusion of Zr along the coincidence interface of Cu(111) with Ti(0001)", "series": ["Solutes and the host's own atoms diffusing along the coincidence interface of Cu(111) with Ti(0001), in which the moving element changes", "Diffusion of Zr along interfaces of Cu (fcc), in which the liner or cap changes"], "method": "Plane-wave PAW r²SCAN, at a cutoff of 450 eV, with no spin–orbit coupling, zero-point energy, tunnelling or entropy. The periodic cell has 120 sites and one defect, 8.8 Å from its images. Its size is fixed, as are the atoms at its second interface, 14.7 Å away through the Cu and 9.2 Å on the other side. The perfect crystal's cell has 108 sites, and meshes that are about as dense. A learned potential proposed the defect's forms and the hops between them, some of several atoms at once, from 4.5 Å into the Cu, where heights are negative, to 1.0 Å beyond the interface. The guest wasn't tried on the sites of the Ti or inside that, where it may lie lower. An optimiser of ours then relaxed on r²SCAN's forces the forms that might be lowest, and the forms and saddles of the lowest routes, aiming at 0.03 eV/Å, on 6 k-points and with a Gaussian smearing of 0.25 eV. Those runs had no spin. Hops in which atoms pass from site to site in a ring round the cell were left out. Each relaxed hop was traced from end to end, in steps that move no atom by more than about 1 Å, so a short one may have no points but its ends and its top. No frequencies were calculated. Each energy is a single point on 35 k-points, with a search for lower electronic states, extrapolated from a smearing of 0.15 eV. There the program solves a few k-points and interpolates to the rest, and the search's trials take a coarser mesh. The other methods are such single points on r²SCAN's deciding structures, on 35 k-points, scaled to their own volume of Cu: PBEsol (360 eV, lengths × 0.9964) and RPBE (360 eV, lengths × 1.0269). Lengths, charges and moments are r²SCAN's. A route is a chain of hops that carries Zr on without end, at least partly along the named direction, and its migration barrier is its highest point over that defect's lowest form. A guest and its vacancy or extra atom travel together, within about half the cell's width, so routes on which they part are left out. Each activation energy counts from the lowest state in its own cell, so where the interface binds the mover it can have a higher one than the crystal and still carry more. An activation energy adds the cost of forming that defect from the lowest state of Zr in the same cell, with the host's atoms taken from or given to the perfect crystal.", "known_errors": "In random cases without a gap, a second search, twice as hard and on another potential, changed the easiest direction's value by 0.03 eV on average (2% of the mean value), and by over 0.1 eV in 4 of 32, and the other direction's by 0.02 eV on average (1% of the mean value), and by over 0.1 eV in 3 of 32. In tests, mostly of metals' grain boundaries, a new search in a cell of about twice the area changed the easiest direction's value by 0.15 eV on average (8% of the mean value), and by over 0.1 eV in 7 of 12, and the other direction's by 0.13 eV on average (6% of the mean value), and by over 0.1 eV in 3 of 11. One ordered boundary or interface at 0 K isn't a real one, which is more disordered and has many routes.", "lab_check": "This sort missed its lab check, of activation energies along wires' interfaces. Differences between liners or caps were off by 0.39 eV, or 128% of their measured size. Real liners and caps are often amorphous, and ours are crystals.", "clean_interface": {"method": "r²SCAN", "surface_cells_of_wire_and_partner": [4, 3], "angle_between_their_shortest_lattice_vectors_deg": 30.0, "wire_strain_percent": 0, "partner_principal_strains_percent": [-0.6, -0.6], "wire_thickness_A": 14.7, "partner_thickness_A": 9.2, "wire_atoms_in_a_full_layer": 12, "wire_atoms_added_at_the_interface": 0, "wires_outer_layers": [{"atoms": 12, "spacing_from_the_partners_first_layer_A": 2.27}], "pairs_across_the_interface": {"Cu-Ti": {"shortest_A": 2.49, "within_3.5_A": {"pairs_per_nm2": 54.2, "mean_A": 2.88}}}, "work_of_separation_J_m2": 3.37, "work_of_parting_one_layer_within_the_wire_J_m2": 2.93, "found_by": "learned potentials' searches over translations and the number of the wire's atoms, with the lowest forms relaxed in r²SCAN. The orientation and termination were chosen, and the interface was kept sharp."}, "doubts": ["Some of these results are doubtful; see the notes after them."], "in_the_perfect_crystal": [{"defect": "Zr on a site", "searched": {"PET-MAD": {"starts": 5, "forms": 1}, "r²SCAN": {"forms": 1}}, "forms": [{"form": "A", "Zr": {"neighbours_A": {"Cu": [2.63, 2.63, 2.63, 2.63, 2.63, 2.63, 2.63, 2.63, 2.63, 2.63, 2.64, 2.64]}, "next_atom_beyond_those_A": 3.56, "Voronoi_volume_A3": 12.9, "from_the_nearest_Cu_site_A": 0.0, "Bader_charge_e": 1.51}, "over_the_lowest_form_eV": {"r²SCAN": 0.0}}], "lowest_form_over_the_lowest_state_of_Zr_here_eV": {"r²SCAN": 0.0, "PBEsol": 0.0, "RPBE": 0.0}}, {"defect": "Zr in place of Cu, with one Cu vacancy", "searched": {"PET-MAD": {"starts": 20, "forms": 6, "paths": 9}, "r²SCAN": {"forms": 2, "paths": 2}}, "forms": [{"form": "A", "Zr": {"neighbours_A": {"Cu": [2.57, 2.57, 2.57, 2.57, 2.64, 2.64, 2.74, 2.74, 2.74, 2.74, 2.83]}, "next_atom_beyond_those_A": 3.25, "Voronoi_volume_A3": 14.6, "from_the_nearest_Cu_site_A": 0.35, "Bader_charge_e": 1.55}, "emptiest_Cu_site_before_it_was_emptied": {"neighbours_A": {"Cu": [2.53, 2.53, 2.53, 2.53, 2.53, 2.53, 2.53, 2.53, 2.53, 2.53, 2.53, 2.53]}, "next_atom_beyond_those_A": 3.58, "Voronoi_volume_A3": 11.4}, "nearest_atom_to_that_site_now_A": 2.18, "Zr_to_that_A": 2.18, "over_the_lowest_form_eV": {"r²SCAN": 0.0}}, {"form": "B", "Zr": {"neighbours_A": {"Cu": [2.62, 2.63, 2.63, 2.63, 2.63, 2.63, 2.63, 2.64, 2.64, 2.64, 2.65, 2.65]}, "next_atom_beyond_those_A": 3.54, "Voronoi_volume_A3": 12.9, "from_the_nearest_Cu_site_A": 0.03, "Bader_charge_e": 1.51}, "emptiest_Cu_site_before_it_was_emptied": {"neighbours_A": {"Cu": [2.53, 2.53, 2.53, 2.53, 2.53, 2.53, 2.53, 2.53, 2.53, 2.53, 2.53, 2.53]}, "next_atom_beyond_those_A": 3.58, "Voronoi_volume_A3": 11.4}, "nearest_atom_to_that_site_now_A": 2.42, "Zr_to_that_A": 4.36, "over_the_lowest_form_eV": {"r²SCAN": 0.24}}], "lowest_form_over_the_lowest_state_of_Zr_here_eV": {"r²SCAN": 0.86, "PBEsol": 0.96, "RPBE": 0.81}, "main_hops": [{"hop": 1, "between_forms": ["A", "A"], "atoms_that_move_A": [["Zr", 1.84]], "Zr_at_the_top": {"neighbours_A": {"Cu": [2.49, 2.49, 2.5, 2.5, 2.8, 2.81, 2.81, 2.81]}, "next_atom_beyond_those_A": 3.27, "Voronoi_volume_A3": 15.7, "Bader_charge_e": 1.59}, "top_over_its_two_ends_eV": {"r²SCAN": [0.28, 0.28]}, "top_over_the_lowest_form_eV": {"r²SCAN": 0.28}}, {"hop": 2, "between_forms": ["A", "B"], "atoms_that_move_A": [["Cu", 2.4]], "Cu_at_the_top": {"neighbours_A": {"Cu": [2.33, 2.34, 2.35, 2.35]}, "next_atom_beyond_those_A": 2.7, "Voronoi_volume_A3": 14.4, "Bader_charge_e": -0.0}, "top_over_its_two_ends_eV": {"r²SCAN": [0.7, 0.45]}, "top_over_the_lowest_form_eV": {"r²SCAN": 0.7}}], "lowest_route_in_any_direction": {"hops_in_a_repeat": 7, "repeat_A": 2.53, "highest_hop": 2, "migration_barrier_eV": {"r²SCAN": 0.7, "PBEsol": 0.71, "RPBE": 0.58}}}, {"defect": "Zr as an interstitial, or on a site beside an interstitial Cu atom", "not_calculated": "The learned potential put this defect's forms, and any routes that it found, over 1 eV above another's."}], "at_the_interface": [{"defect": "Zr on a site", "searched": {"PET-MAD": {"starts": 20, "forms": 4}, "r²SCAN": {"forms": 3}}, "forms": [{"form": "A", "Zr": {"height_A": -1.06, "neighbours_A": {"Cu": [2.6, 2.64, 2.65, 2.65, 2.66, 2.66, 2.66, 2.69, 2.7], "Ti": [2.66]}, "next_atom_beyond_those_A": 3.17, "Voronoi_volume_A3": 14.4, "from_the_nearest_Cu_site_A": 0.2}, "over_the_lowest_form_eV": {"r²SCAN": 0.0}}, {"form": "B", "Zr": {"height_A": -3.13, "neighbours_A": {"Cu": [2.6, 2.61, 2.62, 2.62, 2.63, 2.63, 2.64, 2.66, 2.68, 2.68, 2.69, 2.69]}, "next_atom_beyond_those_A": 3.38, "Voronoi_volume_A3": 13.1, "from_the_nearest_Cu_site_A": 0.12}, "over_the_lowest_form_eV": {"r²SCAN": 0.08}}], "lowest_form_over_the_lowest_state_of_Zr_here_eV": {"r²SCAN": 0.0, "PBEsol": 0.0, "RPBE": 0.0}}, {"defect": "Zr in place of Cu, with one Cu vacancy", "searched": {"PET-MAD": {"starts": 96, "forms": 50, "paths": 164}, "r²SCAN": {"forms": 21, "paths": 11, "further_tops_looked_at": 12}}, "forms": [{"form": "A", "Zr": {"height_A": -2.69, "neighbours_A": {"Cu": [2.55, 2.57, 2.59, 2.62, 2.67, 2.67, 2.75, 2.76, 2.89, 2.92, 2.95, 3.02, 3.07]}, "next_atom_beyond_those_A": 3.52, "Voronoi_volume_A3": 14.8, "from_the_nearest_Cu_site_A": 0.55, "moment_muB": 0.04}, "emptiest_Cu_site_before_it_was_emptied": {"height_A": -1.15, "neighbours_A": {"Cu": [2.42, 2.5, 2.53, 2.53, 2.54, 2.54, 2.54, 2.58, 2.64], "Ti": [2.49]}, "next_atom_beyond_those_A": 3.13, "Voronoi_volume_A3": 12.5}, "nearest_atom_to_that_site_now_A": 1.91, "Zr_to_that_A": 2.22, "over_the_lowest_form_eV": {"r²SCAN": 0.0}}, {"form": "B", "Zr": {"height_A": -2.71, "neighbours_A": {"Cu": [2.55, 2.58, 2.59, 2.63, 2.66, 2.66, 2.73, 2.74, 2.86, 2.91, 2.95, 3.04, 3.13]}, "next_atom_beyond_those_A": 3.6, "Voronoi_volume_A3": 14.8, "from_the_nearest_Cu_site_A": 0.61, "moment_muB": 0.03}, "emptiest_Cu_site_before_it_was_emptied": {"height_A": -1.15, "neighbours_A": {"Cu": [2.42, 2.5, 2.53, 2.53, 2.54, 2.54, 2.54, 2.58, 2.64], "Ti": [2.49]}, "next_atom_beyond_those_A": 3.13, "Voronoi_volume_A3": 12.5}, "nearest_atom_to_that_site_now_A": 1.9, "Zr_to_that_A": 2.07, "over_the_lowest_form_eV": {"r²SCAN": 0.04}}, {"form": "C", "Zr": {"height_A": -1.17, "neighbours_A": {"Cu": [2.49, 2.67, 2.71, 2.77, 2.81, 2.81, 2.87, 2.87, 3.16], "Ti": [2.74, 2.91]}, "next_atom_beyond_those_A": 3.36, "Voronoi_volume_A3": 16.1, "from_the_nearest_Cu_site_A": 0.69}, "emptiest_Cu_site_before_it_was_emptied": {"height_A": -1.15, "neighbours_A": {"Cu": [2.42, 2.5, 2.53, 2.53, 2.54, 2.54, 2.54, 2.58, 2.64], "Ti": [2.49]}, "next_atom_beyond_those_A": 3.13, "Voronoi_volume_A3": 12.5}, "nearest_atom_to_that_site_now_A": 1.57, "Zr_to_that_A": 1.95, "host_atoms_well_off_their_sites": 2, "over_the_lowest_form_eV": {"r²SCAN": 0.57}}, {"form": "D", "Zr": {"height_A": -0.91, "neighbours_A": {"Ti": [2.56], "Cu": [2.58, 2.61, 2.71, 2.74, 2.75, 2.8, 2.83, 2.86]}, "next_atom_beyond_those_A": 3.31, "Voronoi_volume_A3": 16.7, "from_the_nearest_Cu_site_A": 0.6}, "emptiest_Cu_site_before_it_was_emptied": {"height_A": -1.08, "neighbours_A": {"Cu": [2.42, 2.42, 2.42, 2.59, 2.59, 2.59, 2.64, 2.64, 2.64], "Ti": [2.75, 2.75, 2.75]}, "next_atom_beyond_those_A": 3.63, "Voronoi_volume_A3": 12.3}, "nearest_atom_to_that_site_now_A": 2.09, "Zr_to_that_A": 2.09, "over_the_lowest_form_eV": {"r²SCAN": 0.68}}, {"form": "E", "Zr": {"height_A": -1.19, "neighbours_A": {"Cu": [2.46, 2.7, 2.75, 2.78, 2.83, 2.85, 2.93, 3.04, 3.08], "Ti": [2.75, 2.92]}, "next_atom_beyond_those_A": 3.39, "Voronoi_volume_A3": 16.4, "from_the_nearest_Cu_site_A": 1.23}, "emptiest_Cu_site_before_it_was_emptied": {"height_A": -1.15, "neighbours_A": {"Cu": [2.42, 2.5, 2.53, 2.53, 2.54, 2.54, 2.54, 2.58, 2.64], "Ti": [2.49]}, "next_atom_beyond_those_A": 3.13, "Voronoi_volume_A3": 12.5}, "nearest_atom_to_that_site_now_A": 1.43, "Zr_to_that_A": 4.17, "host_atoms_well_off_their_sites": 3, "over_the_lowest_form_eV": {"r²SCAN": 0.69}}], "main_hops": [{"hop": 1, "between_forms": ["C", "one that isn't listed"], "atoms_that_move_A": [["Cu", 1.47], ["Cu", 1.26], ["Cu", 0.89]], "Cu_at_the_top": {"height_A": -1.03, "neighbours_A": {"Cu": [2.26, 2.35, 2.45, 2.53, 2.62, 2.63, 2.84], "Ti": [2.54, 2.91, 2.99], "Zr": [2.93]}, "next_atom_beyond_those_A": 3.34, "Voronoi_volume_A3": 13.1}, "top": "Its higher end, as no barrier was found between the two.", "top_over_the_lowest_form_eV": {"r²SCAN": 0.77}}, {"hop": 2, "between_forms": ["C", "one that isn't listed"], "atoms_that_move_A": [["Cu", 2.44], ["Cu", 1.14], ["Cu", 0.95], ["Cu", 0.86], ["Cu", 0.84]], "Cu_at_the_top": {"height_A": -1.0, "neighbours_A": {"Cu": [2.3, 2.35, 2.43, 2.68], "Ti": [2.56, 2.79, 2.91]}, "next_atom_beyond_those_A": 2.96, "Voronoi_volume_A3": 14.6}, "top_over_the_lowest_form_eV": {"r²SCAN": 0.78}}, {"hop": 3, "between_forms": ["E", "D"], "atoms_that_move_A": [["Cu", 1.85], ["Zr", 1.69], ["Cu", 1.49], ["Cu", 1.28], ["Cu", 1.13]], "Zr_at_the_top": {"height_A": -1.15, "neighbours_A": {"Cu": [2.54, 2.66, 2.67, 2.75, 2.78, 2.85, 2.9, 2.98, 3.15, 3.18], "Ti": [2.71, 2.94]}, "next_atom_beyond_those_A": 3.34, "Voronoi_volume_A3": 15.9}, "top_over_its_two_ends_eV": {"r²SCAN": [0.16, 0.17]}, "top_over_the_lowest_form_eV": {"r²SCAN": 0.85}}, {"hop": 4, "between_forms": ["C", "D"], "atoms_that_move_A": [["Cu", 2.15], ["Cu", 2.05], ["Cu", 1.02], ["Cu", 0.98], ["Zr", 0.87]], "Zr_at_the_top": {"height_A": -1.09, "neighbours_A": {"Cu": [2.58, 2.6, 2.61, 2.65, 2.76, 2.77, 2.77, 2.84], "Ti": [2.64]}, "next_atom_beyond_those_A": 3.14, "Voronoi_volume_A3": 15.7}, "top_over_its_two_ends_eV": {"r²SCAN": [0.31, 0.19]}, "top_over_the_lowest_form_eV": {"r²SCAN": 0.87}}], "lowest_route_along_[-101]": {"highest_hop": 4, "migration_barrier_eV": {"r²SCAN": 0.87, "PBEsol": 0.86, "RPBE": 0.71}}, "lowest_route_along_[1-21]": {"highest_hop": 4, "migration_barrier_eV": {"r²SCAN": 0.87, "PBEsol": 0.86, "RPBE": 0.71}}}, {"defect": "Zr as an interstitial, or on a site beside an interstitial Cu atom", "searched": {"PET-MAD": {"starts": 109, "forms": 36, "paths": 390}, "r²SCAN": {"forms": 5, "further_tops_looked_at": 10}}, "forms": [{"form": "A", "Zr": {"height_A": -0.86, "neighbours_A": {"Cu": [2.62, 2.62, 2.63, 2.65, 2.69, 2.71, 2.8, 2.81, 2.86], "Ti": [2.75, 2.99, 3.22]}, "next_atom_beyond_those_A": 3.36, "Voronoi_volume_A3": 15.2, "from_the_nearest_Cu_site_A": 0.47}, "Cu_atom_farthest_off_a_site": {"height_A": 0.44, "neighbours_A": {"Cu": [2.29, 2.31, 2.46], "Ti": [2.31, 2.31, 2.34]}, "next_atom_beyond_those_A": 2.72, "Voronoi_volume_A3": 12.4, "from_the_nearest_Cu_site_A": 2.05}, "Zr_to_that_A": 4.47, "host_atoms_well_off_their_sites": 1, "over_the_lowest_form_eV": {"r²SCAN": 0.0}}, {"form": "B", "Zr": {"height_A": -0.95, "neighbours_A": {"Cu": [2.61, 2.62, 2.62, 2.64, 2.65, 2.69, 2.71, 2.77, 2.84], "Ti": [2.75, 3.06, 3.2]}, "next_atom_beyond_those_A": 3.57, "Voronoi_volume_A3": 15.0, "from_the_nearest_Cu_site_A": 0.31}, "Cu_atom_farthest_off_a_site": {"height_A": 0.44, "neighbours_A": {"Ti": [2.28, 2.32, 2.33], "Cu": [2.31, 2.34, 2.34]}, "next_atom_beyond_those_A": 2.71, "Voronoi_volume_A3": 12.2, "from_the_nearest_Cu_site_A": 2.1}, "Zr_to_that_A": 4.14, "host_atoms_well_off_their_sites": 1, "over_the_lowest_form_eV": {"r²SCAN": 0.05}}], "main_hops": [], "lowest_route_along_[-101]": "None was finished.", "lowest_route_along_[1-21]": "None was finished."}], "result": {"in the perfect crystal": {"carried_in_r²SCAN_by": "Zr in place of Cu, with one Cu vacancy", "activation_energy_eV": {"r²SCAN": 1.56, "PBEsol": 1.67, "RPBE": 1.38}}, "along [-101]": {"carried_in_r²SCAN_by": "Zr in place of Cu, with one Cu vacancy", "activation_energy_eV": {"r²SCAN": 1.12, "PBEsol": 1.21, "RPBE": 1.05}}, "along [1-21]": {"carried_in_r²SCAN_by": "Zr in place of Cu, with one Cu vacancy", "activation_energy_eV": {"r²SCAN": 1.12, "PBEsol": 1.21, "RPBE": 1.05}}, "segregation_energy_eV_negative_if_bound": {"r²SCAN": -0.12, "PBEsol": -0.15, "RPBE": -0.16}, "easiest_top_over_the_lowest_state_in_the_perfect_crystal_eV": {"r²SCAN": 1.0, "PBEsol": 1.06, "RPBE": 0.89}, "easiest_direction_less_the_perfect_crystal_eV": {"r²SCAN": -0.44, "PBEsol": -0.46, "RPBE": -0.33}, "agreement": "The methods agree on the sign. In r²SCAN, PBEsol and RPBE the activation energy is lower along the interface. They span 0.13 eV, or 28% of the largest.", "with_the_segregation_energy_counted": {"about": "That difference plus the segregation energy is the change in the activation energy of the flux of Zr, while it's dilute and in equilibrium with the perfect crystal. A strongly bound one soon fills its sites, and then gains less.", "easiest_direction_less_the_perfect_crystal_eV": {"r²SCAN": -0.55, "PBEsol": -0.61, "RPBE": -0.49}, "agreement": "The methods agree on the sign. In r²SCAN, PBEsol and RPBE that flux has a lower activation energy along the interface. They span 0.12 eV, or 20% of the largest."}, "log10_rates": {"about": "The common logarithm of (kT/h) exp(−E/kT), per second, with that activation energy as E. The prefactor is assumed, and entropies and correlation are left out, so it may be off by a few powers of ten.", "at_100_C": {"easiest direction": {"r²SCAN": -2.2, "PBEsol": -3.5, "RPBE": -1.3, "spread": 2.2}, "perfect crystal": {"r²SCAN": -8.2, "PBEsol": -9.7, "RPBE": -5.7, "spread": 4.0}}, "at_400_C": {"easiest direction": {"r²SCAN": 4.8, "PBEsol": 4.1, "RPBE": 5.3, "spread": 1.2}, "perfect crystal": {"r²SCAN": 1.5, "PBEsol": 0.6, "RPBE": 2.8, "spread": 2.2}}}}, "structures": {"of": "Zr in place of Cu, with one Cu vacancy, at the interface, relaxed in r²SCAN", "cell_A": [[7.5846, 4.379, 0.0], [-7.5846, 4.379, 0.0], [0.0, 0.0, 23.9018]], "interface_at_z_A": 11.95, "symbols": "Ti Ti Ti Ti Ti Ti Ti Ti Ti Cu Cu Cu Cu Cu Cu Cu Cu Cu Cu Cu Cu Ti Ti Ti Ti Ti Ti Ti Ti Ti Ti Ti Ti Ti Ti Ti Ti Ti Ti Ti Ti Ti Ti Ti Ti Ti Ti Ti Cu Cu Cu Cu Cu Cu Cu Cu Cu Cu Cu Cu Cu Cu Cu Cu Cu Cu Cu Cu Cu Cu Cu Cu Cu Cu Cu Cu Cu Cu Cu Cu Cu Cu Cu Cu Cu Cu Cu Cu Cu Cu Cu Cu Cu Cu Cu Cu Cu Cu Cu Cu Cu Cu Cu Cu Cu Cu Cu Cu Cu Cu Cu Cu Cu Cu Cu Cu Cu Cu Zr", "lowest_form_A": [[1.73, 2.94, 19.98], [-0.8, 1.48, 19.98], [1.73, 0.02, 19.99], [-0.8, 7.32, 19.98], [-3.32, 5.86, 19.98], [-0.8, 4.4, 19.99], [4.26, 7.32, 19.98], [1.73, 5.86, 19.98], [4.26, 4.4, 19.99], [0.47, 2.21, 22.22], [1.73, 0.02, 22.43], [4.26, 0.02, 22.22], [3.0, 2.22, 22.22], [-2.05, 6.59, 22.22], [-0.8, 4.4, 22.43], [1.73, 4.4, 22.22], [0.47, 6.6, 22.22], [3.0, 6.59, 22.22], [4.26, 4.4, 22.43], [6.78, 4.4, 22.22], [5.52, 6.6, 22.22], [2.63, 1.37, 13.16], [0.14, -0.1, 13.12], [0.12, 2.79, 12.66], [1.69, 2.89, 15.26], [-0.68, 1.47, 15.27], [1.79, -0.09, 15.38], [2.58, 1.45, 17.74], [0.08, -0.01, 17.75], [0.06, 2.93, 17.71], [0.18, 5.74, 13.13], [-2.4, 4.28, 13.19], [-2.44, 7.2, 13.1], [-0.79, 7.24, 15.34], [-3.26, 5.81, 15.38], [-0.69, 4.26, 15.28], [0.06, 5.81, 17.74], [-2.43, 4.37, 17.76], [-2.47, 7.3, 17.78], [5.17, 5.71, 13.19], [2.64, 4.31, 13.1], [2.66, 7.29, 13.1], [4.27, 7.24, 15.4], [1.83, 5.83, 15.36], [4.31, 4.26, 15.37], [5.12, 5.8, 17.75], [2.61, 4.36, 17.75], [2.59, 7.31, 17.77], [1.71, 1.55, 0.48], [0.46, 3.72, 0.5], [-2.1, 3.72, 0.5], [-0.82, 1.54, 0.45], [2.96, 0.85, 2.54], [1.69, 3.04, 2.56], [-0.84, 3.04, 2.55], [0.42, 0.86, 2.54], [4.2, 0.16, 4.62], [2.93, 2.35, 4.6], [0.4, 2.36, 4.63], [1.68, 0.17, 4.6], [-2.12, 3.85, 6.76], [-0.88, 1.66, 6.72], [1.65, 1.67, 6.68], [0.39, 3.86, 6.72], [0.41, 0.87, 8.71], [2.89, 0.99, 8.77], [1.74, 3.17, 8.7], [1.48, 0.48, 10.91], [3.95, 0.44, 10.95], [2.76, 2.64, 10.89], [-0.82, 5.93, 0.48], [-2.06, 8.1, 0.49], [-4.63, 8.1, 0.48], [-3.35, 5.92, 0.45], [0.42, 5.23, 2.54], [-0.84, 7.42, 2.54], [-3.37, 7.42, 2.53], [-2.11, 5.23, 2.54], [1.66, 4.55, 4.59], [0.4, 6.73, 4.59], [-2.13, 6.73, 4.6], [-0.86, 4.54, 4.63], [-4.66, 8.25, 6.62], [-3.41, 6.04, 6.67], [-0.89, 6.04, 6.67], [-2.15, 8.24, 6.63], [-3.45, 7.56, 8.67], [-2.2, 5.38, 8.78], [0.35, 5.47, 8.75], [-0.92, 7.59, 8.69], [-2.28, 7.05, 10.67], [-1.13, 4.97, 11.05], [1.34, 4.68, 10.85], [0.22, 7.08, 10.88], [4.24, 5.94, 0.48], [3.0, 8.09, 0.5], [0.43, 8.1, 0.48], [1.7, 5.92, 0.44], [5.48, 5.24, 2.53], [4.22, 7.42, 2.57], [1.69, 7.42, 2.54], [2.94, 5.23, 2.52], [6.72, 4.55, 4.59], [5.47, 6.74, 4.64], [2.93, 6.73, 4.61], [4.2, 4.56, 4.58], [0.38, 8.22, 6.62], [1.64, 6.06, 6.65], [4.17, 6.06, 6.68], [2.92, 8.24, 6.67], [1.62, 7.57, 8.69], [2.85, 5.34, 8.72], [5.34, 5.32, 8.76], [4.12, 7.56, 8.79], [2.66, 6.83, 10.71], [4.02, 4.77, 10.9], [6.54, 4.95, 10.89], [5.07, 7.04, 11.09], [-0.75, 3.1, 9.26]], "top_of_the_easiest_route_A": [[1.73, 2.94, 19.98], [-0.8, 1.48, 19.98], [1.73, 0.02, 19.99], [-0.8, 7.32, 19.98], [-3.32, 5.86, 19.98], [-0.8, 4.4, 19.99], [4.26, 7.32, 19.98], [1.73, 5.86, 19.98], [4.26, 4.4, 19.99], [0.47, 2.21, 22.22], [1.73, 0.02, 22.43], [4.26, 0.02, 22.22], [3.0, 2.22, 22.22], [-2.05, 6.59, 22.22], [-0.8, 4.4, 22.43], [1.73, 4.4, 22.22], [0.47, 6.6, 22.22], [3.0, 6.59, 22.22], [4.26, 4.4, 22.43], [6.78, 4.4, 22.22], [5.52, 6.6, 22.22], [2.68, 1.4, 13.0], [0.2, 0.04, 13.11], [0.15, 2.94, 13.39], [1.87, 2.86, 15.4], [-0.75, 1.41, 15.42], [1.85, 0.0, 15.34], [2.61, 1.45, 17.75], [0.11, 0.0, 17.75], [0.07, 2.95, 17.77], [0.23, 5.75, 13.1], [-2.36, 4.33, 13.13], [-2.24, 7.25, 12.98], [-0.66, 7.26, 15.31], [-3.25, 5.86, 15.29], [-0.74, 4.43, 15.41], [0.09, 5.84, 17.76], [-2.44, 4.39, 17.75], [-2.44, 7.31, 17.72], [5.26, 5.75, 13.06], [2.76, 4.24, 13.08], [2.69, 7.27, 13.11], [4.38, 7.25, 15.32], [1.84, 5.75, 15.32], [4.4, 4.33, 15.3], [5.12, 5.83, 17.76], [2.64, 4.38, 17.75], [2.6, 7.31, 17.75], [1.69, 1.53, 0.48], [0.44, 3.68, 0.49], [-2.12, 3.69, 0.48], [-0.84, 1.51, 0.44], [2.91, 0.8, 2.54], [1.66, 2.99, 2.54], [-0.88, 2.99, 2.53], [0.38, 0.8, 2.53], [4.13, 0.1, 4.61], [2.88, 2.27, 4.6], [0.36, 2.28, 4.59], [1.61, 0.09, 4.6], [-2.23, 3.78, 6.66], [-0.94, 1.58, 6.65], [1.58, 1.56, 6.67], [0.31, 3.77, 6.62], [-0.98, 3.08, 8.69], [0.28, 0.79, 8.68], [2.77, 0.9, 8.87], [1.59, 3.11, 8.61], [1.54, -0.13, 10.89], [3.95, -0.09, 10.93], [4.04, 4.52, 10.83], [-0.84, 5.91, 0.48], [-2.09, 8.07, 0.49], [-4.65, 8.07, 0.48], [-3.37, 5.89, 0.44], [0.38, 5.18, 2.52], [-0.88, 7.37, 2.55], [-3.41, 7.36, 2.53], [-2.15, 5.18, 2.53], [1.61, 4.47, 4.57], [0.34, 6.65, 4.59], [-2.19, 6.66, 4.61], [-0.92, 4.47, 4.59], [-4.73, 8.16, 6.58], [-3.49, 5.94, 6.71], [-0.97, 5.94, 6.69], [-2.21, 8.16, 6.64], [-3.52, 7.48, 8.66], [-2.3, 5.26, 8.85], [0.25, 5.23, 8.75], [-1.03, 7.42, 8.72], [-3.44, 6.56, 10.87], [-1.08, 4.6, 10.91], [1.44, 4.7, 10.87], [0.08, 6.76, 10.82], [4.22, 5.91, 0.48], [2.97, 8.07, 0.49], [0.41, 8.07, 0.48], [1.68, 5.89, 0.44], [5.45, 5.18, 2.52], [4.18, 7.37, 2.55], [1.64, 7.37, 2.53], [2.91, 5.18, 2.52], [6.67, 4.47, 4.59], [5.41, 6.67, 4.6], [2.87, 6.66, 4.59], [4.15, 4.48, 4.57], [0.3, 8.11, 6.64], [1.56, 5.94, 6.65], [4.11, 5.97, 6.65], [2.82, 8.14, 6.68], [1.52, 7.4, 8.73], [2.81, 5.23, 8.68], [5.35, 5.26, 8.72], [4.06, 7.45, 8.72], [2.84, 6.56, 10.74], [6.45, 4.45, 10.83], [5.38, 6.75, 10.76], [0.55, 2.28, 10.86]]}, "notes_on_the_results": {"doubts": ["For Zr in place of Cu, with one Cu vacancy, at the interface: in its lowest form the two sides have sheared by 0.4 Å, which one defect couldn't do to a wide interface, so its energy depends on the cell's coverage.", "For Zr in place of Cu, with one Cu vacancy, at the interface: its highest hop along [-101] moves 5 atoms at once, by 7.1 Å in all, in a cell only 8.8 Å wide, so its barrier may depend on that width.", "For Zr in place of Cu, with one Cu vacancy, at the interface: its highest hop along [1-21] moves 5 atoms at once, by 7.1 Å in all, in a cell only 8.8 Å wide, so its barrier may depend on that width.", "For Zr as an interstitial, or on a site beside an interstitial Cu atom, at the interface: in this narrow cell its displaced atoms can form a row that closes on its own image, which is no lone defect. Such forms were set aside, with the hops whose proposed paths pass them, though one such form lies 0.97 eV lower in r²SCAN, at the relaxations' settings. ", "For Zr as an interstitial, or on a site beside an interstitial Cu atom, at the interface: the host can rebuild around it into a structure that is 0.19 eV lower in r²SCAN, at the relaxations' settings. That was set aside, so its forms here are only metastable, and a route through rebuilt ones might have a lower top."]}, "run_times": ["search for forms and paths on the learned potential PET-MAD, 25 runs (107 to 121 atoms): 2 to 4,413 s each on 8 vCPUs (AMD EPYC, Intel Xeon).", "search for forms and paths on the learned potential PET-MAD, 3 runs (119 to 121 atoms): 1,268 to 2,570 s each on 16 vCPUs (AMD EPYC, Intel Xeon).", "force constants on the learned potential PET-MAD, from which DFT's optimiser starts, 18 runs (119 to 121 atoms): 43 to 241 s each on 8 vCPUs (AMD EPYC, Intel Xeon).", "r²SCAN relaxations of forms, paths and saddles in the DFT code, 27 runs (119 to 121 atoms): 10 to 237 s each on one H100.", "r²SCAN single point, with a search for lower electronic states, in the DFT code, 14 runs (108 to 121 atoms): 33 to 130 s each on one H100.", "PBEsol stresses of the perfect crystal, for its lattice, in the DFT code (1 atoms): 4 s on 16 vCPUs (AMD EPYC).", "PBEsol single point, with a search for lower electronic states, in the DFT code, 7 runs (119 to 121 atoms): 23 to 35 s each on one H100.", "RPBE stresses of the perfect crystal, for its lattice, in the DFT code (1 atoms): 5 s on 16 vCPUs (AMD EPYC).", "RPBE single point, with a search for lower electronic states, in the DFT code, 7 runs (119 to 121 atoms): 26 to 39 s each on one H100.", "r²SCAN single point, with a search for lower electronic states, in the DFT code (120 atoms): 58 s on one H200.", "PBEsol single point, with a search for lower electronic states, in the DFT code (120 atoms): 21 s on one H200.", "RPBE single point, with a search for lower electronic states, in the DFT code (120 atoms): 23 s on one H200.", "r²SCAN relaxations of forms, paths and saddles in the DFT code, 5 runs (107 to 108 atoms): 172 to 325 s each on 8 vCPUs (AMD EPYC 9755, Intel Xeon 6975P-C).", "PBEsol single point, with a search for lower electronic states, in the DFT code, 4 runs (107 to 108 atoms): 311 to 636 s each on 8 vCPUs (AMD EPYC, AMD EPYC 9755).", "RPBE single point, with a search for lower electronic states, in the DFT code, 4 runs (107 to 108 atoms): 339 to 738 s each on 8 vCPUs (AMD EPYC, AMD EPYC 9755).", "r²SCAN single point, with a search for lower electronic states, in the DFT code, 5 runs (107 to 108 atoms): 371 to 861 s each on 16 vCPUs (AMD EPYC, AMD EPYC 9755, Intel Xeon 6975P-C)."]}